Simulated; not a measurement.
{"formula": "SiO2", "space_group": "P3_221", "property": "a dopant's or impurity's charge states, levels and formation energy", "of": {"defect": "Zr on Si's site"}, "series": ["Guests on Si's site in SiO2 (P3_221)", "Zr on Si's site in different crystals"], "results": {"r²SCAN": {"method": {"name": "r²SCAN supercell at one k-point, searched from several starting structures in PBEsol, with more supplied afterwards, corrected for its size, and set against HSE06's band edges, with the energies of the states that are stable or nearly so from a larger supercell of 162 atoms", "program": "VASP 6.6.1 for the supercells and the alignment of the band edges, and our DFT code for the host's permittivities, gap in HSE06 and competing phases, with our own scripts for the search, the relaxations and the size correction", "known_error": "As it's run here, against 33 measured levels of 4d and 5d metals on a site (21 in Si or Ge), this method was 0.18 eV off on average, or 14% of the gap (35% at worst), and mostly too high, where guessing mid-gap is 26% off. Any that it didn't find in the gap (5) count as at its edge. That passed our mark. The tests of the method as it's run here weren't blind: the calculation, and our rules for which values count, were refined after results on those cases had been seen, though nothing was fitted to them. Localised holes have come out as much as 0.8 eV too deep, which for Zn in Ga₂O₃ was 108% of the measured depth. Formation energies were checked only for 8 interstitial 3d metals in Si, and were 0.43 eV (16%) from measured ones on average, and mostly too low.", "formation_energies": "They are VASP's, all lowered by 0.07 eV, which is our DFT code's difference from it on single points at a charge of 0, each with its own elements. That is because VASP's PAW files here are lighter."}, "values": {"host_band_gap_in_HSE06_eV": 7.79, "stable_charges": [1, 0, -2], "further_charges_may_be_stable": true, "transition_levels": [{"charges": "+1/0", "rests_on": "the carrier's orbital in the distorted cell without it, which avoids self-interaction", "above_valence_band_eV": 0.99, "below_conduction_band_eV": 6.8, "kind": "hole localised at the defect"}, {"charges": "0/-2", "above_valence_band_eV": 7.16, "below_conduction_band_eV": 0.63}], "formation_energy_with_fermi_level_at_valence_band_top_eV": {"+1": 0.85, "0": 1.84, "-1": 9.34, "-2": 16.17}, "formation_energy_with_fermi_level_in_mid_gap_eV": 1.84, "growth_for_these_energies": {"favours_the_defect": "most", "chemical_potentials_from_elements_at_0_K_eV": {"Zr": -2.43, "Si": 0.0}, "in_equilibrium_with": ["solid ZrSiO₄ from the Materials Project"]}, "unpaired_electrons": {"+1": 1, "0": 0, "-2": 0}, "capture_of_a_carrier": {"charge_before": 1, "captures": "electron", "zero_phonon_line_eV": 6.8, "relaxation_energy_eV": 3.24, "mean_phonon_energy_meV": 49, "huang_rhys_factor": null, "classical_barrier_to_nonradiative_capture_eV": 0.98, "emission_peak_if_radiative_eV": 3.56, "emission_width_at_300_K_eV": 1.09}}, "bader_charges": {"method": "Bader's partition of r²SCAN's density in our DFT code, on VASP's structures and spins, in units of e. They are usually much smaller than formal charges.", "by_the_cell's_charge": {"0": {"guest": 2.66, "atom_that_it_replaces": 3.37, "nearest_neighbours": [{"element": "O", "count": 4, "mean_charge": -1.49, "in_the_perfect_crystal": -1.68}]}, "−2": {"guest": 2.52, "atom_that_it_replaces": 3.37, "nearest_neighbours": [{"element": "O", "count": 4, "mean_charge": -1.52, "in_the_perfect_crystal": -1.68}]}}}, "second_code": {"method": "Our DFT code repeated the stable states in r²SCAN as single points on VASP's structures and spins, with its own PAW files and its own energies of the elements. It then searched each for a lower electronic state, with the spin free and the atoms held. The structures, the band edges, any change in a larger supercell and any hydrogen-like estimate are taken from the first calculation, so those aren't checked. For a localised carrier only the closed shell at its structure was repeated, since its energy is taken from that.", "levels_above_valence_band": {"(+1/0)": {"VASP_eV": 0.99, "dft_eV": 0.98, "difference_as_percent_of_the_gap": -0.1}, "(0/−2)": {"VASP_eV": 7.16, "dft_eV": 7.17, "difference_as_percent_of_the_gap": 0.0}}, "formation_energy_from_the_elements_in_mid_gap": {"VASP_eV": -0.52, "dft_eV": -0.58, "difference_as_percent": -13.2}, "search_by_charge": {"0": "It found no state more than 0.05 eV lower.", "−2": "It found no state more than 0.05 eV lower."}}, "g0w0": {"method": "Our DFT code ran G₀W₀ from r²SCAN, without spin–orbit coupling, on the host's own cell, with a k-mesh of 3×3×3, and on the defect's closed shells, with the supercell's 72 sites and one k-point. A closed shell's quasiparticle gives the level with the atoms held, and our own code corrects that for the cell's size, taking its charge as a point. VASP's energy of the relaxation that follows is added where an electron leaves, and subtracted where one arrives. A level that takes several electrons at once is the mean of its steps. These levels weren't converged in the cell's size or checked against measurements, and a d or f level can depend strongly on the functional from which G₀W₀ starts.", "host's_gap_eV": 9.7, "levels": {"(0/−2)": {"r²SCAN's_level_as_percent_of_HSE06's_gap": 92, "G₀W₀'s_level_above_its_valence_band_eV": 8.5, "as_percent_of_its_gap": 88, "steps": [{"from_charge": 0, "to_charge": -1, "G₀W₀'s_level_with_the_atoms_held_eV": 10.01, "r²SCAN's_relaxation_energy_eV": 0.93, "change_in_a_larger_supercell_eV": 0.01}, {"from_charge": -2, "to_charge": -1, "G₀W₀'s_level_with_the_atoms_held_eV": 5.17, "r²SCAN's_relaxation_energy_eV": 2.64, "change_in_a_larger_supercell_eV": 0.1}]}}}}, "HSE06": {"method": {"name": "HSE06 supercell at one k-point, with the atoms relaxed from where r²SCAN left them after a search in PBEsol, and also from where the other hybrid did, and from the structures that were supplied afterwards, and corrected for its size, with r²SCAN's changes of energy in a larger supercell of 162 atoms", "program": "Our DFT code, after the semilocal runs in VASP 6.6.1, with our own scripts for the search, the relaxations and the size correction", "known_error": "As it's run here, against 33 measured levels of 4d and 5d metals on a site (21 in Si or Ge), this method was 0.12 eV off on average, or 10% of the gap (32% at worst), and mostly too high, where guessing mid-gap is 26% off. Any that it didn't find in the gap (6) count as at its edge. That passed our mark. The tests of the method as it's run here weren't blind: the calculation, and our rules for which values count, were refined after results on those cases had been seen, though nothing was fitted to them. It usually binds a localised hole less deeply than the study in r²SCAN does."}, "values": {"stable_charges": null, "transition_levels": null}}, "DD-RSH-CAM": {"method": {"name": "DD-RSH-CAM supercell at one k-point, with the atoms relaxed from where r²SCAN left them after a search in PBEsol, and also from where the other hybrid did, and from the structures that were supplied afterwards, and corrected for its size, with r²SCAN's changes of energy in a larger supercell of 162 atoms", "program": "Our DFT code, after the semilocal runs in VASP 6.6.1, with our own scripts for the search, the relaxations and the size correction", "known_error": "As it's run here, against 31 measured levels of 4d and 5d metals on a site (21 in Si or Ge), this method was 0.17 eV off on average, or 13% of the gap (32% at worst), and mostly too high, where guessing mid-gap is 25% off. Any that it didn't find in the gap (6) count as at its edge. That passed our mark. It gave no value for 2 more. The tests of the method as it's run here weren't blind: the calculation, and our rules for which values count, were refined after results on those cases had been seen, though nothing was fitted to them. Localised holes have come out over 1 eV too deep, which for Li in MgO is over 150% of the measured depth."}, "values": {"host_band_gap_eV": 10.96, "stable_charges": [2, 1, 0, -2], "further_charges_may_be_stable": true, "transition_levels": [{"charges": "+2/+1", "above_valence_band_eV": 1.7, "below_conduction_band_eV": 9.26}, {"charges": "+1/0", "above_valence_band_eV": 2.09, "below_conduction_band_eV": 8.87}, {"charges": "0/-2", "above_valence_band_eV": 9.41, "below_conduction_band_eV": 1.56}], "capture_of_a_carrier": {"charge_before": 1, "captures": "electron", "zero_phonon_line_eV": 8.87, "relaxation_energy_eV": 3.89, "mean_phonon_energy_meV": 55, "huang_rhys_factor": null, "classical_barrier_to_nonradiative_capture_eV": 1.59, "emission_peak_if_radiative_eV": 4.97, "emission_width_at_300_K_eV": 1.23}}}}, "agreement": "The functionals r²SCAN and DD-RSH-CAM agree that this defect can turn positive (a donor level) or negative (an acceptor level), but not on its charges: in r²SCAN it is stable at a charge of +1, 0 and −2; in DD-RSH-CAM at +2, +1, 0 and −2. A level counts here however deep it is, and needn't dope the crystal. Further charges may be stable in each. The defect has no settled list of charges in HSE06. Of the levels that can be compared, (+1/0) differs most: r²SCAN and DD-RSH-CAM put it 13% and 19% of the way up their gaps, and differ by 6% of the gap. Levels that aren't settled in HSE06 are left out of this comparison, and may differ more. These results aren't independent: they share the structures that were supplied, the hybrids otherwise start from r²SCAN's structures and spins, or from each other's, and try no other charge, and r²SCAN takes HSE06's band edges.", "formation_energy_from_the_elements_in_mid_gap": {"about": "The guest comes from its element at 0 K, and any atom that it replaces returns to its own, so no compound limits their chemical potentials. The Fermi level is in the middle of HSE06's gap, and each method has its own lowest charge there. The elements have r²SCAN's structures and magnetic orders in each method, but for weak moments and moves worth under 0.05 eV, and any change that r²SCAN found in a larger supercell is added in each, unless the notes on HSE06 say otherwise. Unless it's noted otherwise, the r²SCAN and rev-vdW-DF2 values are VASP's, shifted by our DFT code's difference from it on single points in r²SCAN. The HSE06 value comes from the same code and supercells as its levels, with no dispersion forces. The rev-vdW-DF2 value comes from single points in VASP on r²SCAN's structures and spins, at each charge within 0.5 eV of the lowest in r²SCAN. HSE06's and rev-vdW-DF2's formation energies haven't been checked against measurements.", "r²SCAN": {"program": "VASP, shifted towards our DFT code", "charge": 0, "energy_eV": -0.58}, "HSE06": {"no_value": "It isn't settled in this method."}, "rev-vdW-DF2": {"program": "VASP, shifted towards our DFT code", "charge": 0, "energy_eV": -0.72}, "agreement": {"on_the_sign": "they agree", "spread_eV": 0.14, "spread_as_percent_of_the_mean_size": 22}}, "explaining_quantities": {"about": "These are for the first supercell, and the charges that came out stable, except those whose energy is only an estimate. Each functional relaxes from the last one's structure, and stops once it's predicted to gain under 8 meV more (16 in r²SCAN, after its first step), so distances may be a few hundredths of an Å off its own minimum, or still the last one's. One k-point can split bonds that should be equal, by as much as 6% for a soft centre in a narrow gap, and so a splitting of that size doesn't show a real distortion. A guest's move off its site may be false too. Orbitals are Kohn–Sham ones at the supercell's one k-point, which misses the band edges, and count from that functional's own valence-band top with no correction for the cell's charge, so they aren't transition levels. The nearest atoms needn't all be bonded.", "host_band_edges_on_r²SCAN's_structure_with_the_mean_potentials_aligned": {"r²SCAN": {"valence_band_top_eV": 0.0, "conduction_band_bottom_eV": 6.6}, "HSE06": {"valence_band_top_eV": -0.89, "conduction_band_bottom_eV": 6.9}}, "host_static_permittivity_in_r²SCAN_principal_values": [4.4, 4.4, 4.6], "r²SCAN": {"moments_and_shares": "within VASP's atomic spheres", "nearest_atoms_of_the_replaced_atom_Å": {"O": [1.61, 1.61, 1.62, 1.62]}, "by_charge": {"+1": {"nearest_atoms_Å": {"O": [1.9, 1.92, 1.94, 2.34]}, "guest_off_its_site_Å": 1.24, "largest_move_of_a_host_atom_Å": 0.59, "percent_of_the_trapped_carrier_on_the_guest": 0}, "0": {"nearest_atoms_Å": {"O": [1.95, 1.95, 1.96, 1.96]}, "guest_off_its_site_Å": 0.2, "largest_move_of_a_host_atom_Å": 0.48, "the_cell's_moment_μB": 0, "highest_filled_orbital": {"eV": 0.01, "percent_on_the_guest": 1}, "lowest_empty_orbital": {"eV": 6.63, "percent_on_the_guest": 83}}, "-2": {"nearest_atoms_Å": {"O": [1.94, 1.99, 2.02, 2.06]}, "guest_off_its_site_Å": 0.55, "largest_move_of_a_host_atom_Å": 1.59, "the_cell's_moment_μB": 0, "highest_filled_orbital": {"eV": 3.06, "percent_on_the_guest": 18}, "lowest_empty_orbital": {"eV": 6.77, "percent_on_the_guest": 72}}}}, "HSE06": {"moments_and_shares": "Hirshfeld's and Voronoi's, in our DFT code", "nearest_atoms_of_the_replaced_atom_Å": {"O": [1.61, 1.61, 1.61, 1.61]}, "by_charge": {"0": {"is_settled": false, "nearest_atoms_Å": {"O": [1.92, 1.92, 1.93, 1.93]}, "guest_off_its_site_Å": 0.19, "largest_move_of_a_host_atom_Å": 0.46, "the_cell's_moment_μB": 0, "highest_filled_orbital": {"eV": 0.02, "percent_on_the_guest": 1}, "lowest_empty_orbital": {"eV": 8.14, "percent_on_the_guest": 49}}, "-2": {"is_settled": false, "nearest_atoms_Å": {"O": [1.93, 1.98, 2.01, 2.05]}, "guest_off_its_site_Å": 0.55, "largest_move_of_a_host_atom_Å": 1.61, "the_cell's_moment_μB": 0, "highest_filled_orbital": {"eV": 3.29, "percent_on_the_guest": 16}, "lowest_empty_orbital": {"eV": 7.98, "percent_on_the_guest": 44}}}}, "DD-RSH-CAM": {"moments_and_shares": "Hirshfeld's and Voronoi's, in our DFT code", "nearest_atoms_of_the_replaced_atom_Å": {"O": [1.59, 1.59, 1.59, 1.59]}, "by_charge": {"+2": {"nearest_atoms_Å": {"O": [1.85, 1.89, 2.14, 2.27, 2.31]}, "guest_off_its_site_Å": 1.64, "largest_move_of_a_host_atom_Å": 1.14, "the_cell's_moment_μB": 0, "highest_filled_orbital": {"eV": 0.05, "percent_on_the_guest": 0}, "lowest_empty_orbital": {"eV": 9.31, "percent_on_the_guest": 46}}, "+1": {"nearest_atoms_Å": {"O": [1.87, 1.9, 1.91, 2.33]}, "guest_off_its_site_Å": 1.3, "largest_move_of_a_host_atom_Å": 0.59, "the_cell's_moment_μB": 1, "moment_on_the_guest_μB": 0.0, "highest_filled_orbital": {"eV": 0.02, "percent_on_the_guest": 1}, "lowest_empty_orbital": {"eV": 7.54, "percent_on_the_guest": 0}}, "0": {"nearest_atoms_Å": {"O": [1.91, 1.91, 1.92, 1.92]}, "guest_off_its_site_Å": 0.2, "largest_move_of_a_host_atom_Å": 0.47, "the_cell's_moment_μB": 0, "highest_filled_orbital": {"eV": 0.03, "percent_on_the_guest": 1}, "lowest_empty_orbital": {"eV": 11.36, "percent_on_the_guest": 6}}, "-2": {"nearest_atoms_Å": {"O": [1.91, 1.96, 1.98, 2.03]}, "guest_off_its_site_Å": 0.57, "largest_move_of_a_host_atom_Å": 1.71, "the_cell's_moment_μB": 0, "highest_filled_orbital": {"eV": 4.12, "percent_on_the_guest": 17}, "lowest_empty_orbital": {"eV": 11.25, "percent_on_the_guest": 34}}}}}, "structure": {"host": {"relaxed_in": "r²SCAN", "relaxed_by": "our DFT code", "cell": {"a": 4.92, "c": 5.416}, "sites": [["Si", "3a", 0.4689, 0, "2/3"], ["O", "6c", 0.1439, 0.7308, 0.5489]], "starting_structure": "a measured one from the Crystallography Open Database"}, "defect_in_r²SCAN": {"supercell_vectors_Å": [[-4.92, -8.521, 0.0], [-9.839, 0.0, 0.0], [0.0, 0.0, -10.832]], "the_16_nearest_atoms_from_the_guest_by_charge_Å": {"+1": [["O", -0.2, -1.03, -1.58], ["O", -0.29, 1.89, -0.05], ["O", 1.7, -0.27, 0.88], ["O", -0.78, -1.48, 1.64], ["O", -2.46, -0.34, 0.26], ["O", 1.81, 0.88, -1.71], ["Si", -2.32, -1.77, 1.06], ["Si", -0.07, 2.91, 1.19], ["Si", 2.48, -1.63, 1.26], ["Si", -0.05, -2.18, -2.7], ["O", -0.96, 2.32, 2.42], ["O", 2.49, -2.55, -0.08], ["Si", 0.11, -2.03, 2.98], ["O", 1.46, 2.88, 1.7], ["O", -2.96, 1.09, -1.84], ["O", -2.28, -2.95, -0.01]], "0": [["O", -1.08, 1.47, 0.67], ["O", -1.09, -1.46, -0.69], ["O", 1.18, -0.53, 1.48], ["O", 1.17, 0.55, -1.48], ["Si", 1.72, -1.97, 1.93], ["Si", 1.71, 1.99, -1.94], ["Si", -0.88, 2.51, 1.88], ["Si", -0.89, -2.5, -1.89], ["O", -1.7, -1.84, 2.35], ["O", 1.68, -2.95, 0.63], ["O", -1.71, 1.86, -2.36], ["O", 1.68, 2.96, -0.63], ["O", 0.65, 2.54, 2.41], ["O", 0.64, -2.54, -2.42], ["O", -3.69, 0.69, -1.13], ["O", -3.69, -0.68, 1.13]], "-2": [["O", -1.71, -0.86, 0.34], ["O", 1.28, -0.31, 1.5], ["O", -0.64, 1.88, 0.38], ["O", 1.31, 0.83, -1.35], ["Si", -0.37, -1.98, -1.86], ["Si", 1.92, -1.7, 1.93], ["Si", -0.62, 2.74, 1.71], ["O", 1.92, -2.65, 0.59], ["O", -1.51, -1.52, 2.61], ["Si", 1.91, 2.2, -1.84], ["Si", -2.77, -1.54, 1.51], ["O", -1.55, 2.13, -2.45], ["O", -1.47, -1.51, -3.04], ["O", -1.05, -3.39, -1.26], ["O", -3.5, 1.04, -1.07], ["O", 0.84, 2.85, 2.4]]}}}, "notes": {"on all the methods": ["Charges from +2 to −3 were calculated, in a supercell of 72 atoms whose images lie 9.8 Å apart. There, at one mean-value k-point, away from Γ, VASP relaxed 67 defect structures with PBEsol, and then, with r²SCAN, the best at each charge that the defect held. A relaxation stops, often at its first step in the second functional, once it is predicted to gain under 4 meV more in the first or 8 meV in the second (16 after its first step), and that gain is counted. One that runs out of steps may have up to 50 meV left. The size correction (after Kumagai and Oba) uses a static permittivity of 4.4 to 4.6 by axis. Of the structures in PBEsol, 28 began from random distortions, at charges of 0, −1 and −2. Where PBEsol left other forms near the best there, the lowest few were relaxed in r²SCAN too. Last, four in PBEsol began from the best structure of a nearby charge. That stage found no clearly lower state that is counted. Since the first supercell's size can decide between close structures, one more of them, at a charge of −2, was relaxed in r²SCAN in a larger one too. So was one that came of relaxing a winner's structure at a nearby charge in the first supercell, at a charge of −3. For the charge −2 such a structure lies 0.12 eV (2% of HSE06's gap) below the earlier choice there, and about level with it in the first supercell. It takes that one's place in both cells. For the charge −3 such a structure lies 0.23 eV (3% of HSE06's gap) below the earlier choice there, and about level with it in the first supercell. It began from a structure that had won at −2, and takes the earlier one's place in both cells. Unless it was supplied later, a structure that was replaced didn't go on to the hybrids, in which it could be the lower. After all that, one more structure was supplied, since other runs of ours suggested a lower state or a further stable charge. At +2 there was one from an earlier pass of this study, which only a hybrid had reached. That one was relaxed in r²SCAN in the first supercell and, if it was sound there, in the larger one, which decides. At +2 it gave no clearly lower state that is counted in r²SCAN.", "An electron that might trap itself beside it wasn't sought.", "Every value leaves out spin–orbit coupling, which in r²SCAN hardly changes the host's gap.", "The host was relaxed with its symmetry kept. On a coarser k-mesh that both codes took, VASP's gap with the supercell's PAW files differs from our DFT code's in HSE06 by −0.005 eV (−0.1%), and in DD-RSH-CAM by −0.001 eV (+0.0%).", "DD-RSH-CAM's share of exact exchange comes from the electronic permittivity in r²SCAN, and wasn't made self-consistent. Fitted to the screening in the random-phase approximation on r²SCAN's bands, its inverse range is 1.42 Å⁻¹.", "The search can still miss a lower structure. In 91 settled defects of a random sample, twelve further random starting structures at each charge that they held lowered the least energy at some Fermi level by over 0.1 eV in 11, in r²SCAN's first supercell. The median of those falls was 0.4 eV (17% of the gap), and the largest 1.9 eV. Counting unstable charges too, 27 of 424 states fell by over 0.1 eV. This record's values include no such further random structures.", "To scale any error here, 0.1 eV is 1.3% of this crystal's gap in HSE06. The tests and other runs of ours that the methods' notes cite mostly used earlier builds of the programs."], "on r²SCAN": ["Aligned by the mean electrostatic potential, HSE06's valence-band top lies 0.89 eV below r²SCAN's, and its conduction-band bottom 0.30 eV above r²SCAN's, whose gap is 6.60 eV with the supercell's settings. Unless it is said below, a deep level stays put while those edges move, so its depth changes by that edge's shift.", "With r²SCAN, VASP also relaxed the states that are stable or nearly so in a larger supercell, of 162 atoms whose images lie 13.8 Å apart, and corrected them likewise. That changed their energies by −0.03 eV at +1 with the hole trapped, −0.11 eV at 0, −0.10 eV at −1, +0.01 eV at −2 and +0.06 eV at −3. The results include those changes, while the structures and the relaxation that follows a capture are the first cell's. Any other charge takes the change of the nearest one that was repeated without a trapped carrier, or of that one's earlier structure where the larger cell chose another. Counting from the valence-band top, and with the structures that the larger cell chose, the first cell alone gave (+1/0) at 1.07 eV; (0/−2) at 7.11 eV. A still larger cell might move the formation energy by up to as much again, either way.", "At the level (+1/0) the hole is localised on a single O (one with 1 Si and 1 Zr neighbours). Its energy is taken from the orbital that it empties, in the distorted cell with that orbital filled, since r²SCAN would spread it out, and moves with the valence-band top from r²SCAN to HSE06. The level (0/−2) takes more than one electron at once (negative U), and there the charge −1 lies 0.33 eV higher.", "At a charge of 0, it has 4 O at 1.96 Å, where Si had 4 O at 1.61 Å. At a charge of −2, it has 4 O at 1.94 to 2.06 Å, where Si had 4 O at 1.61 Å, and lies 0.6 Å off the site, and one O atom has moved 1.6 Å off its site. At a charge of +1 the defect has the localised hole. 89% of its orbital is on one O. The O's bond to Si, of 1.60 Å, lengthens by 0.06 Å, and its bond to Zr, of 1.96 Å, lengthens by 0.67 Å. The angle between those two bonds opens from 132° to 145°.", "At a charge of +1 the defect can capture an electron from the conduction-band bottom, which frees 6.80 eV. The atoms then move, by 11.7 amu^½ Å in mass-weighted distance, and give 3.24 eV to phonons, so the emission peaks at 3.56 eV. Of that relaxation, 0.38 eV is the correction for the cell's size, mostly for the ions' polarisation beyond it. The motion and its forces are only those within the cell. By the forces that set off that motion, the phonons' mean energy is 49 meV. That makes the band 0.94 eV wide at half its height in the cold, and 1.09 eV at 300 K. The two states' parabolas cross 0.98 eV up, which is the classical barrier to capture without light. Any error in HSE06's gap passes into these energies. Stiff modes rule the phonons' mean energy, and far softer ones the atoms' motion, so that Huang–Rhys factor can't be trusted. This isn't the light of a transition within Zr's own d or f shells, which wasn't calculated. In our tests of an earlier version of this method in GaN, emission peaks were 0.15 to 0.9 eV too low, or 4 to 26% of its gap.", "Where Zr has a partly filled d or f shell, its levels are less sure, since r²SCAN misplaces such a shell. The study stops at a charge of −3, though the defect may have room for more electrons. So a level may be missing, and the formation energy too high where the Fermi level is high. Runs beyond it were made, but some didn't settle or moved atoms too far out for this cell.", "By this method a hole also traps itself in the perfect crystal, by 0.68 eV, so no more than the rest of its depth binds it to the defect.", "With the Fermi level at the valence-band top, the formation energy is 1.97 eV at a charge of +2 and 25.27 eV at −3. By these runs those charges are never stable, and in a larger cell the defect may not keep them.", "O₂ is taken as no richer than at 1000 K and 1 bar, and all else is at 0 K.", "The supercell's shape and volume were held, and the strain around this Zr reaches its images, so the formation energies may be too high or too low.", "By this method, the last two electrons at a charge of −2 leave the spin as it was, and this Zr's bonds about as long. So they may be a pair that the perfect crystal would trap too, which wasn't calculated, and that charge may not be the defect's own. HSE06 often makes so wide a gap too narrow, by a few tenths of an eV or, in the widest, by over 2 eV, so levels may lie further from one edge or both than is given, and one just inside the true gap may be missed. The edges' error also passes into the formation energies of charged states, and of those with a shallow or localised carrier.", "The chemical potentials rest on energies at 0 K in r²SCAN, by our DFT code, of the elements, the host and any competing phases, each relaxed within its symmetry and searched for lower magnetic states in small cells. Those phases were picked from lists of known and predicted crystals by earlier calculations and learned potentials' estimates, so one may have been missed. Unmeasured cells that seem to be only the host with a little of the guest weren't counted.", "The formation energy depends only on the difference between the two chemical potentials, and other pairs may give the same.", "Only the nearest neighbours are listed, so longer bonds may be left out."], "on HSE06": ["Our DFT code then relaxed the perfect cell and ten of the defect's structures in HSE06, on the same lattice. The perfect cell's atoms moved by up to 0.02 Å, which gained 0.04 eV, and the defect's structures were given the same moves beforehand. The valence-band top and the gap of 7.82 eV are HSE06's by our DFT code for the crystal's own cell, whose atoms were relaxed likewise, but on a k-mesh and with its symmetry kept. That widened the gap by 0.03 eV.", "At each structure's end our DFT code searched for a lower electronic state, with the net spin free. The atoms were held in that search, so it can miss a state that is lower only once they have moved. For the states that count it found none more than 0.03 eV lower.", "At a charge of +2 the defect was also relaxed from the structure and spin that it has in DD-RSH-CAM, which gave the state that counts, whose gain on relaxing is from there. At a charge of −3 the defect was also relaxed from the structure and spin that it has in DD-RSH-CAM, which gave no clearly lower state that it holds tightly. At a charge of −2 the defect was also relaxed from the structure and spin that it has in DD-RSH-CAM, which gave no clearly lower state that it holds tightly. Last, this hybrid relaxed the defect straight from each supplied structure. At +2 that gave no clearly lower state that is counted.", "With r²SCAN, VASP also relaxed the states that are stable or nearly so in a larger supercell, of 162 atoms whose images lie 13.8 Å apart, and corrected them likewise. That changed their energies by −0.03 eV at +1, −0.11 eV at 0, −0.10 eV at −1, +0.01 eV at −2 and +0.06 eV at −3. HSE06 wasn't run in that cell, and its energies at those charges are given the same changes. Any other charge takes the change of the nearest one that was repeated without a trapped carrier, or of that one's earlier structure where the larger cell chose another. Where its own hole is spread and not trapped, that state takes the change of the one without it. But the hybrid's state takes −0.01 eV at +2 instead, which is r²SCAN's change for another of its structures or spins.", "Its levels in HSE06 aren't settled, since the study in r²SCAN, with self-interaction taken out, traps a hole on it, and the hybrid binds it less than that study does, and by under 0.6 eV if at all, starting from a structure from that study.", "Counting from the valence-band top, the study from r²SCAN's energies, in HSE06's gap of 7.79 eV on r²SCAN's structure, has (+1/0) at 0.99 eV; (0/−2) at 7.16 eV. That study's energy at a charge of +1 isn't plain r²SCAN's, whose self-interaction tends to spread a carrier. The trapped hole's energy is taken from its orbital, as calculated in the same structure without that carrier.", "These further numbers aren't settled. By HSE06's own states, at +2, +1, 0, −1, −2 and −3, (+1/0) lies 0.14 eV inside the valence band, and (0/−2) lies 0.69 eV below the conduction-band bottom."], "on DD-RSH-CAM": ["Our DFT code then relaxed the perfect cell and nine of the defect's structures in DD-RSH-CAM, on the same lattice. The perfect cell's atoms moved by up to 0.10 Å, which gained 1.10 eV, and the defect's structures were given the same moves beforehand. The valence-band top and the gap of 10.96 eV are DD-RSH-CAM's by our DFT code for the crystal's own cell, whose atoms were relaxed likewise, but on a k-mesh and with its symmetry kept. That widened the gap by 0.13 eV. DD-RSH-CAM's share of exact exchange falls from 100% at short range to 42% at long range, which is the inverse of the crystal's electronic permittivity, and is half way between at 0.3 Å.", "At each structure's end our DFT code searched for a lower electronic state, with the net spin free. The atoms were held in that search, so it can miss a state that is lower only once they have moved. For the states that count it found none more than 0.03 eV lower.", "At a charge of +2 the defect was also relaxed from the structure and spin that it has in HSE06, which gave the state that counts, whose gain on relaxing is from there. At a charge of −2 the defect was also relaxed from the structure and spin that it has in HSE06, which gave no clearly lower state that it holds tightly. Last, this hybrid relaxed the defect straight from each supplied structure. At +2 that gave no clearly lower state that is counted.", "With r²SCAN, VASP also relaxed the states that are stable or nearly so in a larger supercell, of 162 atoms whose images lie 13.8 Å apart, and corrected them likewise. That changed their energies by −0.03 eV at +1, −0.11 eV at 0, −0.10 eV at −1, +0.01 eV at −2 and +0.06 eV at −3. DD-RSH-CAM wasn't run in that cell, and its energies at those charges are given the same changes. Any other charge takes the change of the nearest one that was repeated without a trapped carrier, or of that one's earlier structure where the larger cell chose another. Where its own hole is spread and not trapped, that state takes the change of the one without it. But the hybrid's state takes −0.01 eV at +2 instead, which is r²SCAN's change for another of its structures or spins.", "As the Fermi level rises through the gap, the defect's charge goes from +2 to +1, then 0, then −2. (+2/+1) lies 1.70 eV above the valence-band top and 9.26 eV below the conduction-band bottom. (+1/0) lies 2.09 eV above the valence-band top and 8.87 eV below the conduction-band bottom. (0/−2) lies 9.41 eV above the valence-band top and 1.56 eV below the conduction-band bottom. It takes more than one electron at once (negative U), and there the charge −1 lies 0.27 eV higher.", "Counting from the valence-band top, the study from r²SCAN's energies, in HSE06's gap of 7.8 eV, has (+1/0) at 0.99 eV; (0/−2) at 7.16 eV. That puts (+1/0) 6.80 eV and (0/−2) 0.63 eV below HSE06's conduction-band bottom. That study's energy at a charge of +1 isn't plain r²SCAN's, whose self-interaction tends to spread a carrier. The trapped hole's energy is taken from its orbital, as calculated in the same structure without that carrier.", "At a charge of 0, it has 4 O at 1.92 Å, where Si had 4 O at 1.59 Å. At a charge of +1, with one unpaired electron and 90% of the atoms' spin on one O, it has 3 O at 1.87 to 1.91 Å, where Si had 4 O at 1.59 Å (of which 1 O is now 2.70 Å away), and lies 1.3 Å off the site. At a charge of +2, it has 3 O at 1.85 to 2.14 Å, where Si had 4 O at 1.59 Å (of which 1 O is now 2.81 Å away), and lies 1.6 Å off the site, and 2 O atoms have moved 1.0 to 1.1 Å off their sites, and two O have formed a bond of 1.41 Å. At a charge of −2, it has 4 O at 1.91 to 2.03 Å, where Si had 4 O at 1.59 Å, and lies 0.6 Å off the site, and one O atom has moved 1.7 Å off its site.", "The defect's own relaxation in DD-RSH-CAM gained 0.41 eV at +2, 0.22 eV at +1, 0.08 eV at 0, 0.10 eV at −1, 0.39 eV at −2 and 0.45 eV at −3. With self-interaction taken out, the study in r²SCAN traps a hole 0.99 eV from the valence-band top, at a charge of +1. Methods can differ by half an eV or more on such a carrier, even on one structure.", "At a charge of +1 the defect can capture an electron from the conduction-band bottom, which frees 8.87 eV. The atoms then move, by 12.3 amu^½ Å in mass-weighted distance, and give 3.89 eV to phonons, so the emission peaks at 4.97 eV. Of that relaxation, 0.39 eV is the correction for the cell's size, mostly for the ions' polarisation beyond it. The motion and its forces are only those within the cell. By the forces that set off that motion, the phonons' mean energy is 55 meV. That makes the band 1.09 eV wide at half its height in the cold, and 1.23 eV at 300 K. The two states' parabolas cross 1.6 eV up, which is the classical barrier to capture without light. Any error in DD-RSH-CAM's gap passes into these energies. Stiff modes rule the phonons' mean energy, and far softer ones the atoms' motion, so that Huang–Rhys factor can't be trusted. This isn't the light of a transition within Zr's own d or f shells, which wasn't calculated. This hybrid's light, as it's calculated here, wasn't checked against measurement.", "Where Zr has a partly filled d or f shell, its levels are less sure, since its starting structures and spins come mostly from semilocal functionals, and a hybrid too can misplace such a shell. At a charge of +2 even the tetrahedra far from the defect turn, though they keep their bonds, so the energy there depends more than usual on the cell's size. The study stops at a charge of −3, though the defect may have room for more electrons. So a level may be missing where the Fermi level is high. Runs beyond it were made, but some didn't settle or moved atoms too far out for this cell.", "In the study in r²SCAN, the last hole at a charge of +2 is bound hardly more deeply, if at all, than one that traps itself in the perfect crystal, which gains 0.68 eV with its self-interaction avoided. So it may belong or pass to the host, and that charge may not be stable. In the study in r²SCAN, the last two electrons at a charge of −2 leave the spin as it was, and this Zr's bonds about as long. So they may be a pair that the perfect crystal would trap too, which wasn't calculated, and that charge may not be the defect's own. In our tests on oxides of Zn, Cd or main-group metals, DD-RSH-CAM's gap was usually wider than the measured one, in nine of them by 0.7 eV on average. So this gap may be too wide, and levels may lie nearer one edge or both than is given.", "The search can miss holes that are trapped on separate anions, and the hybrid was given a further start for them only where its notes say so, on one choice of atoms. So a state with several holes may lie lower than any here, by some tenths of an eV or more, which would move or add levels on the valence band's side.", "At a charge of +2, some of the holes are in a bond between the host's own O atoms. We have no sound result for such a bond in the perfect crystal, which may form it as readily, so a level at which it forms may be the host's rather than the guest's.", "This Zr has no valence electron left to give once the defect's charge is 0, so at +2 the further holes are on the host's atoms.", "Only the nearest neighbours are listed, so longer bonds may be left out."]}, "run_times": ["HSE06 single point, with a search for lower states, in our DFT code (72 atoms): 142 s on 8 vCPUs (AMD EPYC).", "HSE06 relaxation, with a search for lower states, in our DFT code, 6 runs (72 atoms): 133 to 2,244 s each on 8 vCPUs (AMD EPYC, Intel Xeon).", "HSE06 band edges of the host in our DFT code (9 atoms): 10 s on 16 vCPUs (AMD EPYC).", "HSE06 relaxation of the host's own cell in our DFT code (9 atoms): 19 s on 8 vCPUs (AMD EPYC).", "HSE06 band edges of the host in our DFT code (9 atoms): 29 s on 8 vCPUs (Intel Xeon).", "HSE06 relaxation, with a search for lower states, in our DFT code, 3 runs (72 atoms): 15 to 29 s each on one H100.", "HSE06 relaxation, with a search for lower states, in our DFT code, 3 runs (72 atoms): 17 to 24 s each on one H200.", "DD-RSH-CAM single point, with a search for lower states, in our DFT code (72 atoms): 212 s on 8 vCPUs (AMD EPYC).", "DD-RSH-CAM relaxation, with a search for lower states, in our DFT code, 5 runs (72 atoms): 233 to 1,525 s each on 8 vCPUs (AMD EPYC, Intel Xeon).", "DD-RSH-CAM band edges of the host in our DFT code (9 atoms): 22 s on 16 vCPUs (AMD EPYC).", "DD-RSH-CAM relaxation of the host's own cell in our DFT code (9 atoms): 56 s on 8 vCPUs (AMD EPYC).", "DD-RSH-CAM band edges of the host in our DFT code (9 atoms): 30 s on 8 vCPUs (AMD EPYC).", "DD-RSH-CAM relaxation, with a search for lower states, in our DFT code, 3 runs (72 atoms): 29 to 39 s each on one H100.", "DD-RSH-CAM relaxation, with a search for lower states, in our DFT code, 4 runs (72 atoms): 32 to 47 s each on one H200.", "DD-RSH-CAM single point, with a search for lower states, in our DFT code (72 atoms): 12 s on one H200.", "r²SCAN single point, with a search for lower states, in our DFT code, 4 runs (72 atoms): 26 to 58 s each on 8 vCPUs (AMD EPYC).", "r²SCAN single point of a reference in our DFT code, 2 runs (2 atoms): 3 to 8 s each on 8 vCPUs (AMD EPYC).", "G₀W₀ of the host in our DFT code (9 atoms): 6 s on 16 vCPUs (AMD EPYC).", "G₀W₀ of a doped supercell in our DFT code, 2 runs (72 atoms): 91 to 130 s each on 16 vCPUs (AMD EPYC)."]}